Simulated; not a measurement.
{"formula": "CdC10N2H8I2", "space_group": "Cmmm", "property": "Seebeck coefficient against doping and temperature", "of": {"carriers": "holes"}, "method": {"name": "Boltzmann equation at a constant relaxation time, on HSE06's bands with spin–orbit coupling, as our own script fitted them to its levels and r²SCAN's", "program": "The DFT code and BoltzTraP2 26.3.1", "known_error": "In our only tests with gaps over 1 eV in r²SCAN, on three oxides and TiCoSb, whose gaps reach 2.2 eV, it fell short of all 14 measured coefficients, typically by a third. Our checks add no k-points between the lines that a note describes, so a value can occasionally be off by several times what they show, above all where many bands cross near an edge, as in a supercell."}, "notes": ["Each mass is that of one parabolic band with as many holes and the same conductivity or Seebeck coefficient.", "While one sign of carrier conducts, the coefficient depends on how the relaxation time changes with energy, and not on its length. The second set of values has scattering in proportion to the density of states, which in doped crystals missed measurements by more, nearly always falling short, and sometimes had the wrong sign.", "The highest power factor is sought among the dopings of 10¹⁷ to 10²¹ per cm³ that give the coefficient the carriers' own sign, and leave the Fermi level within 0.5 eV of the gap.", "Doping only moves the Fermi level in the static crystal's bands, which is crude at 10²¹ per cm³. Phonon drag and polarons are left out, and whether the crystal can be so doped or so heated isn't calculated.", "The remaining notes are on the crystal's structure and ground state.", "The gap in r²SCAN+rVV10 is typically 20 to 30% too narrow, by our tests.", "With spin–orbit coupling a gap in r²SCAN+rVV10 is usually too narrow, so it needn't be nearer the real one than the gap without."], "caution": "Some of these results are doubtful; see the notes after them.", "values": {"net_doping_per_cm3": [1e+18, 1e+19, 1e+20, 1e+21], "seebeck_coefficient_microvolt_per_K": {"300 K": [604, 406, 210, 15], "600 K": [648, 450, 250, 35], "900 K": [668, 469, 269, 57]}, "seebeck_coefficient_with_scattering_by_density_of_states_microvolt_per_K": {"300 K": [595, 399, 220, 28], "600 K": [671, 473, 275, 42], "900 K": [686, 488, 287, 51]}, "seebeck_coefficient_by_axis_microvolt_per_K": {"a": {"300 K": [null, null, null, null], "600 K": [null, null, null, null], "900 K": [null, null, null, null]}, "b": {"300 K": [522, 324, null, null], "600 K": [null, null, null, null], "900 K": [null, null, null, null]}, "c": {"300 K": [608, 409, 213, 15], "600 K": [650, 452, 251, 35], "900 K": [669, 470, 270, 56]}}, "conductivity_over_relaxation_time_1e18_per_ohm_m_s": {"300 K": [0.031, 0.31, 3.1, 25], "600 K": [0.029, 0.29, 2.9, 24], "900 K": [0.027, 0.27, 2.7, 22]}, "conductivity_over_relaxation_time_by_axis_1e18_per_ohm_m_s": {"a": {"300 K": [null, null, null, null], "600 K": [null, null, null, null], "900 K": [null, null, null, null]}, "b": {"300 K": [0.0023, 0.022, null, null], "600 K": [null, null, null, null], "900 K": [null, null, null, null]}, "c": {"300 K": [0.09, 0.9, 8.9, 75], "600 K": [0.086, 0.85, 8.5, 71], "900 K": [0.08, 0.8, 7.9, 65]}}, "fermi_level_below_the_valence_band_top_eV": {"300 K": [-0.12, -0.06, 0.01, 0.21], "600 K": [-0.28, -0.16, -0.04, 0.21], "900 K": [-0.46, -0.28, -0.09, 0.2]}, "conductivity_mass_in_electron_masses": {"300 K": [0.9, 0.91, 0.92, 1.1], "600 K": [0.97, 0.97, 0.98, 1.2], "900 K": [1.0, 1.0, 1.1, 1.3]}, "seebeck_mass_in_electron_masses": {"300 K": [2.4, 2.4, 2.3, 0.51], "600 K": [1.7, 1.7, 1.6, 0.59], "900 K": [1.3, 1.3, 1.2, 0.64]}, "highest_power_factor_over_relaxation_time_1e10_W_per_m_K2_s": {"300 K": 14, "600 K": 20, "900 K": 23}, "doping_at_that_power_factor_per_cm3": {"300 K": 2e+20, "600 K": 2e+20, "900 K": 2e+20}, "seebeck_coefficient_at_that_power_factor_microvolt_per_K": {"300 K": 174, "600 K": 188, "900 K": 190}, "gap_of_these_bands_eV": 2.43}, "structure": {"cell": {"a": 11.78, "b": 13.044, "c": 4.134}, "sites": [["N", "4g", 0.1993, 0, 0], ["H", "8p", 0.0841, 0.3344, 0], ["H", "8p", 0.2077, 0.1576, 0], ["Cd", "2a", 0, 0, 0], ["C", "4g", 0.4373, 0, 0], ["C", "8p", 0.1249, 0.4087, 0], ["C", "8p", 0.2422, 0.4122, 0], ["I", "4j", 0, 0.1659, 0.5]], "relaxed_in": "r²SCAN+rVV10", "starting_structure": "a measured one from the Crystallography Open Database"}, "ground_state": {"method": "r²SCAN+rVV10", "program": "dft", "energy_above_hull_meV_per_atom": 194, "magnetic_order": "none"}, "notes_on_the_results": {"notes": ["The bands are r²SCAN's, corrected by a fit to HSE06's own levels at 38 k-points. Near the edges the fit misses a point that is left out of it by about 1 meV, on average.", "The bands have a gap of 2.43 eV, against a gap of 1.78 eV in r²SCAN with spin–orbit coupling.", "Within 0.3 eV of their top, the valence bands have maxima at the zone-boundary point k = (0, 1, 0) (one valley). Here k is in the reciprocal axes of the conventional cell. Valleys with a barrier of under 15 meV between them count as one. Where two bands cross, the interpolation can make the crossing look like a valley.", "The sums count the calculated bands' states within 1.2 eV of the band edges, with BoltzTraP2's limit on the Fermi function's argument (fd._FD_XMAX) set to 60. For the second set, our script finds the mean squared velocity at each energy in bins of 0.005 meV, on up to eight randomly shifted k-meshes.", "BoltzTraP2 interpolated the bands from 1,517 k-points that symmetry leaves distinct, and misses further points near the edges by about 1 meV. The crystal's lattice planes lie up to 8.7 Å apart, so each k-point near a band edge was put on a line of 16 across the zone, at right angles to those planes. As a check, the sums were repeated with lines of half as many, with other random shifts. That changes the given tables of Seebeck coefficients and conductivities by 2% or less, with a coefficient's size taken as at least 86 μV/K and at most 500. The values along an axis are null wherever it conducts under 2% as well as the best, since the fit's errors of a few meV can exceed the bands' own dispersion along it.", "The values without an axis are for grains of all orientations side by side. It can conduct under 5% as well along a and along b as it does at best, so the coefficient there is of little use."]}, "run_times": {"this_property": ["r²SCAN single point (23 atoms, 40 k-points): 12 s on 4 vCPUs (AMD EPYC).", "r²SCAN single point (23 atoms, 150 k-points): 7 s on 16 vCPUs (AMD EPYC).", "r²SCAN single point with band energies, 2 runs (23 atoms, 40 k-points): 7 s (bands at 53 k-points) and 7 s (bands at 28 k-points) on 16 vCPUs (AMD EPYC).", "r²SCAN single point with band energies (23 atoms, 40 k-points, bands at 14 k-points): 15 s on 4 vCPUs (AMD EPYC).", "r²SCAN+SOC single point with band energies, 5 runs (23 atoms, 40 k-points): from 10 s (bands at 2 k-points) to 1.7 min (bands at 115 k-points) on 16 vCPUs (Intel Xeon), summing to 4.0 min.", "Gaussian-process model of a hybrid's correction to the bands, 3 runs: 1 to 2 s each on 4 vCPUs (Intel Xeon), summing to 5 s.", "HSE06+SOC single point with band energies, 2 runs (23 atoms, 12 k-points, light settings): 3.0 min (bands at 14 k-points) and 5.2 min (bands at 18 k-points) on 16 vCPUs (Intel Xeon).", "r²SCAN+SOC single point with band energies, 10 runs (23 atoms, 40 k-points): from 44 s to 3.5 min (both of those: bands at 134 k-points) on 16 vCPUs (Intel Xeon), summing to 20 min.", "BoltzTraP2, band interpolation and Boltzmann transport, 2 runs (23 atoms, 6 bands): 11 s (713 irreducible k-points) and 20 s (1,517 irreducible k-points) on 4 vCPUs (AMD EPYC).", "BoltzTraP2, band interpolation and search for valleys (23 atoms, 6 bands, 190 irreducible k-points): 3 s on 4 vCPUs (AMD EPYC).", "Together these used 8.7 vCPU-hours."]}}